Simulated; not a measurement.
{"formula": "RbK2Sn2Cl7", "space_group": "Imm2", "property": "effective masses", "method": {"name": "r²SCAN+rVV10 without spin–orbit coupling or phonons, as the bare bands' conductivity masses, averaged over each edge's carriers at 300 K", "program": "The DFT code and BoltzTraP2 26.3.1", "known_error": "In our tests against HSE06 with spin–orbit coupling, r²SCAN's mean masses were 8% off for the electrons of 12 semiconductors and 13% off for the holes of nine, which were mostly too light."}, "notes": ["A carrier's mass is the harmonic mean over directions.", "The distance to the next band is the least at one k-point, among the states within 0.1 eV of the edge.", "Spin–orbit coupling on its heavy atoms can change the masses markedly.", "Values are capped at 50 mₑ. A heavier mass is only rough, and the interpolation's noise can make it far too light.", "Coordinates of k are in the reciprocal axes of the conventional cell.", "The remaining notes are on the crystal's structure and ground state.", "The gap of a halide in r²SCAN+rVV10 is typically 25 to 35% too narrow, by our tests.", "With spin–orbit coupling a gap in r²SCAN+rVV10 is usually too narrow, so it needn't be nearer the real one than the gap without."], "caution": "The crystal's structure or ground state is in some doubt; see the notes after the results.", "values": {"electron_mass_mₑ": 0.62, "electron_masses_by_direction_mₑ": {"along a": 0.23, "along c": 1.9, "along b": "over 50"}, "electron_density_of_states_mass_mₑ": 1.7, "effective_density_of_conduction_states_at_300_K_per_cm3": 5.6e+19, "conduction_bottom_at": "zone-boundary point k = (0.5, 0.5, 0.5)", "distance_to_the_next_conduction_band_eV": 0.27, "hole_mass_mₑ": 0.76, "hole_masses_by_direction_mₑ": {"along a": 0.31, "along c": 1.4, "along b": "over 50"}, "hole_density_of_states_mass_mₑ": 1.7, "effective_density_of_valence_states_at_300_K_per_cm3": 5.8e+19, "valence_top_at": "zone-boundary point k = (0.5, 0.5, 0.5)", "distance_to_the_next_valence_band_eV": 0.55}, "structure": {"cell": {"a": 5.665, "b": 22.945, "c": 6.15}, "sites": [["Rb", "2a", 0, 0, 0], ["K", "4d", 0, 0.2714, 0.2773], ["Sn", "4d", 0, 0.3828, 0.8438], ["Cl", "2b", 0, 0.5, 0.8965], ["Cl", "4d", 0, 0.1225, 0.3138], ["Cl", "4d", 0, 0.2613, 0.7684], ["Cl", "4d", 0, 0.4028, 0.4413]], "relaxed_in": "r²SCAN+rVV10", "starting_structure": "a calculated one from the Alexandria database"}, "ground_state": {"method": "r²SCAN+rVV10", "program": "dft", "energy_above_hull_meV_per_atom": 64, "magnetic_order": "none"}, "notes_on_the_results": {"notes": ["Electrons, whose edge lies at the zone-boundary point k = (0.5, 0.5, 0.5): 0.23 mₑ along a, 1.86 along c and 120 along b, with a harmonic mean of 0.62. Their density-of-states mass, with all bands and valleys, is 1.71 mₑ. At the edge's own wavevector, the next band lies 0.31 eV higher. Among the states within 0.1 eV of the edge, that vertical distance falls to about 0.27 eV.", "Holes, whose edge lies at the zone-boundary point k = (0.5, 0.5, 0.5): 0.31 mₑ along a, 1.41 along c and over 55000 along b, with a harmonic mean of 0.76. Their density-of-states mass, with all bands and valleys, is 1.75 mₑ. At the edge's own wavevector, the next band lies 0.55 eV lower. Among the states within 0.1 eV of the edge, that vertical distance is no smaller.", "The remaining notes are on the crystal's structure and ground state.", "The crystal's relaxation moved far from the starting structure."]}, "run_times": {"this_property": ["r²SCAN+rVV10 single point with band energies, 6 runs (12 atoms, 25 k-points): from 12 s (bands at 33 k-points) to 37 s (bands at 320 k-points) on 16 vCPUs (Intel Xeon), summing to 2.3 min.", "r²SCAN+rVV10 single point with band energies (12 atoms, 25 k-points, bands at 1 k-point): 17 s on 4 vCPUs (Intel Xeon).", "BoltzTraP2, band interpolation and Boltzmann transport (12 atoms, 3 bands, 611 irreducible k-points): 12 s on 4 vCPUs (AMD EPYC).", "Together these used 38 vCPU-minutes."]}}